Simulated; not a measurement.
{"step": "Al(C2H5)(Cp)* → Al(C2H5)* + (Cp)*", "abbreviations": {"Cp": "cyclopentadienyl, C5H5"}, "face": "η₂-CuAl(001)", "about": "Part of a network of reactions for the thermal atomic layer deposition of CuAl on itself. The slab was cut from the crystal at rev-vdW-DF2's lattice (a = 12.064, b = 4.085, c = 6.914 Å), and is 11.3 Å thick, with its lowest 70% of atoms held and Al and Cu outermost. That cell is monoclinic, with β = 124.9°. In rev-vdW-DF2 it had the lowest surface energy of 43 endings of 6 low-index faces that aren't polar, each in its smallest cell, at chemical potentials midway between those of the film's equilibria with its two neighbouring solids. In rev-vdW-DF2's tests of this slab with Cl, CO and an adatom, a finer k-mesh than the energies' moved an energy of adsorption by up to 0.02 eV (1.6%), a wider cell (where the site was the same) by 0.01 eV (1.1%), and more held layers by 0.05 eV (3.6%), where the percentages are of those energies' mean size. The film is taken to be this form of the crystal, though it may grow in another, or be amorphous.", "method": "Plane-wave PAW DFT in our DFT code. rev-vdW-DF2 made the structures and vibrations, from starts that learned potentials proposed, and r²SCAN+rVV10, optB88-vdW and RPBE are single points on those structures. optB88-vdW is close kin to rev-vdW-DF2, so their agreement shows little, and RPBE has no dispersion, so it binds large fragments too weakly. A star marks what is adsorbed. Each fragment is alone in its cell on a clean face, where a film that grows is crowded and rough. Energies are electronic, with no zero-point energy unless they say so. The slab is Al60Cu55, with its lowest 80 atoms held, in a cell of 1.23 nm² by 30 Å, with a dipole correction. Its k-mesh is 2×2 shifted for structures and 3×3 shifted for energies, which are extrapolated from a Gaussian smearing of 0.2 eV. Each energy had a search for lower electronic states. rev-vdW-DF2's also tested for a magnet, and the other methods have spin only where it found one. Wavenumbers are with the slab held still, so by the reduced mass the stretch of a bond to one of its atoms is too low, by up to about half where that atom is much the lighter. Reactants and products are each at their lowest found, and apart, from runs that aren't among those timed here. Atoms count as bonded within 1.22 times the sum of their covalent radii plus 0.1 Å, and hollows of different stacking aren't told apart.", "search": "The learned potential PET-MAD began 32 scans, and refined the lowest, which it also tried at 24 other places. Another learned potential climbed from 32 copies of the lowest tops. DFT tried 3 of the lowest paths, and a lower one may exist. Moves between sites and conformers are taken to be faster than the step. One calculator jumped between all these structures, which is the likely cause of any warning on its trajectory's energy.", "known_errors": ["Against 15 barriers of small molecules on Ru, Rh, Ir and NiAl, derived from measurements (three are those of functionals that match molecular beams, one of them RPBE), the mean absolute error was 0.41 eV (46% of the mean size) in rev-vdW-DF2, 0.50 (55%) in r²SCAN+rVV10, 0.35 (39%) in optB88-vdW and 0.16 (18%) in RPBE. On average rev-vdW-DF2 put the 7 from the gas 0.56 eV (77%) too low, the 5 splittings on the surface 0.29 eV (31%) too low and the 3 recombinations 0.28 eV (22%) too high. In rev-vdW-DF2, 29 differences between them of over 0.2 eV (0.87 on average) were 58% off, and 86% had the right sign. So rev-vdW-DF2 missed our pass mark (0.2 eV and 25%, with differences under 50% off and 85% right in sign). RPBE met it. Trends between faces are barely tested. No measured case had a halogen, a precursor or a large ligand, or was on Mo or a silicide.", "In all 26 whole reactions that were checked against tabulated enthalpies (of metal halides, carbonyls and RuO₄), all four methods put the way from the gaseous precursor to the film too far uphill, by a mean 1.6 to 1.9 eV a molecule (47% to 57% of the mean size). Their spread doesn't show this error, and how it's shared among the steps is unknown.", "A random 162 steps were searched again on PET-MAD alone, about three times as hard and from another seed. In rev-vdW-DF2 its top was over 0.1 eV lower (about 14% of a typical barrier) in 24, and that much higher in 11. Only 10 of the lower ones were converged saddles that lead to the products, and those were at most 0.5 eV lower.", "As a test of the program alone, VASP made r²SCAN+rVV10 single points on the same structures for 1099 steps of smaller fragments without spin. Its barriers differed from our DFT code's by a mean 0.004 eV (0.6% of their mean size), and by at most 0.03."], "outcome": "The top is a saddle that was converged on DFT's forces, with a negative curvature along its mode. DFT relaxations from its two sides gave the structures before and after it. Those could stop at 0.05 eV/Å, so either may be a shelf and no true minimum.", "top_above_the_reactants_eV": {"rev-vdW-DF2": 0.03, "r²SCAN+rVV10": 0.09, "optB88-vdW": 0.01, "RPBE": 0.04, "range": "0.08 eV, of values near zero (0.08 eV without RPBE)"}, "reaction_energy_eV": {"rev-vdW-DF2": -0.38, "r²SCAN+rVV10": -0.3, "optB88-vdW": -0.38, "RPBE": -0.63, "range": "0.33 eV, 78% of their mean size (0.08 eV without RPBE)", "signs": "agree"}, "rates": {"about": "By transition-state theory, at kT/h over the highest in free energy of the top and the two sides, with no tunnelling, diffusion or count of equivalent paths. Where two fragments meet, a constant is per site, and is to be multiplied by both coverages. The adsorbate's atoms vibrate harmonically on a rigid slab, with imaginary modes and those under 50 cm⁻¹ raised to that, which understates the entropy of what is loosely bound.", "°C": [200, 300, 400], "forward": {"rev-vdW-DF2_zero_point_change_to_the_top_eV": 0.0, "rev-vdW-DF2_prefactor_over_the_top_at_300_°C_per_s": "2.3e+12", "log10_rate_constant_per_s": {"rev-vdW-DF2": [12.0, 12.1, 12.2], "r²SCAN+rVV10": [11.4, 11.6, 11.7], "optB88-vdW": [12.3, 12.3, 12.3], "RPBE": [12.0, 12.0, 12.1], "range": [0.9, 0.7, 0.6], "range_without_RPBE": [0.9, 0.7, 0.6]}}, "backward": {"rev-vdW-DF2_zero_point_change_to_the_top_eV": -0.04, "rev-vdW-DF2_prefactor_over_the_top_at_300_°C_per_s": "1.1e+11", "log10_rate_constant_per_s": {"rev-vdW-DF2": [7.1, 7.8, 8.2], "r²SCAN+rVV10": [7.3, 7.9, 8.4], "optB88-vdW": [7.4, 8.0, 8.4], "RPBE": [4.3, 5.5, 6.3], "range": [3.1, 2.5, 2.1], "range_without_RPBE": [0.3, 0.2, 0.2]}}}, "in_rev-vdW-DF2": {"apart": {"Al(C2H5)(Cp)*": "Al to 2 Al and 1 Cu; C to 1 Al (×3)", "Al(C2H5)*": "Al to 3 Al and 1 Cu", "(Cp)*": "C to 1 Al"}, "along_the_path": {"before": {"eV_against_the_top_on_the_structures_mesh": -0.06, "parting_Al1–C15_Å": 2.49, "bonded": "Al to 2 Al and 1 Cu; C to 1 Al (×3)"}, "top": {"eV_against_the_top_on_the_structures_mesh": 0.0, "parting_Al1–C15_Å": 3.08, "bonded": "Al to 2 Al and 2 Cu; C to 1 Al (×3)"}, "after": {"eV_against_the_top_on_the_structures_mesh": -0.02, "parting_Al1–C15_Å": 3.54, "bonded": "Al to 3 Al and 2 Cu; C to 1 Al (×3)"}}, "at_the_top": {"bonds_to_the_slab_Å": {"Al1–Cu(s)": [2.48, 2.76], "Al1–Al(s)": [2.59, 2.65], "C9–Al(s)": [2.04], "C11–Al(s)": [2.09], "C17–Al(s)": [2.1]}, "own_bonds_Å": {"Al1–C2": 1.99, "C2–C5": 1.53, "C9–C11": 1.56, "C11–C13": 1.48, "C13–C15": 1.37, "C9–C17": 1.56, "C15–C17": 1.48}, "bader_charge_e": "not given, as its basins were doubtful", "work_function_eV": {"clean": 4.09, "with_it": 4.05}, "d_band_centre_of_the_bonded_atoms_when_clean_eV": -3.59, "largest_move_of_a_slab_atom_Å": 0.51, "wavenumbers_cm-1": "23i 43 63 78 119 149 158 190 207 217 236 271 320 330 553 565 573 584 671 728 764 833 839 887 888 899 930 960 979 984 987 1011 1072 1133 1154 1204 1209 1223 1310 1363 1392 1440 1449 1465 2840 2915 2919 2947 2949 2951 2971 2983 3056 3078", "structure_Å": "Al1 0.00 0.00 1.58; C2 0.25 0.99 3.28; H3 1.26 1.43 3.26; H4 0.27 0.24 4.09; C5 -0.81 2.07 3.57; H6 -0.63 2.56 4.54; H7 -1.82 1.64 3.61; H8 -0.81 2.85 2.80; C9 -2.48 -4.17 1.93; H10 -2.83 -4.77 2.80; C11 -3.06 -2.73 2.09; H12 -4.05 -2.70 2.57; C13 -2.00 -2.00 2.82; H14 -2.16 -1.04 3.31; C15 -0.82 -2.70 2.82; H16 0.10 -2.37 3.31; C17 -0.94 -3.97 2.09; H18 -0.43 -4.82 2.57; Cu(s) 0.34 0.60 -1.09; Cu(s) -0.84 -1.41 -0.28; Al(s) -1.97 0.81 -0.01; Al(s) 1.69 -1.28 0.09; Al(s) -3.08 -5.18 0.28; Al(s) -3.34 -1.79 0.24; Al(s) 0.03 -3.77 0.24"}}, "run_times": ["a search for a fragment's poses with the learned potential PET-MAD (133 atoms): 1,500 s on 16 vCPUs (Intel Xeon).", "a search for a step's saddles with the learned potential PET-MAD (133 atoms): 2,934 s on 16 vCPUs (Intel Xeon).", "rev-vdW-DF2 search for a saddle and its ends in our DFT code, with the learned potential PET-MAD choosing the steps, 2 runs (133 atoms): 964 to 1,148 s each on 16 vCPUs (Intel Xeon).", "rev-vdW-DF2 relaxation of a slab in our DFT code (115 atoms): 109 s on 16 vCPUs (Intel Xeon).", "rev-vdW-DF2 single point on a slab in our DFT code, with a search for lower electronic states, 3 runs (115 to 133 atoms): 36 to 521 s each on 16 vCPUs (AMD EPYC).", "r²SCAN+rVV10 single point on a slab in our DFT code, with a search for lower electronic states, 2 runs (115 to 133 atoms): 228 to 275 s each on 16 vCPUs (AMD EPYC).", "optB88-vdW single point on a slab in our DFT code, with a search for lower electronic states, 2 runs (115 to 133 atoms): 76 to 135 s each on 16 vCPUs (AMD EPYC, Intel Xeon).", "RPBE single point on a slab in our DFT code, with a search for lower electronic states, 2 runs (115 to 133 atoms): 85 to 92 s each on 16 vCPUs (AMD EPYC, Intel Xeon).", "searches for saddles and their ends with a learned potential, and not DFT (133 atoms): 36 s on one shared H100.", "rev-vdW-DF2 force constants of an adsorbate by finite differences in our DFT code, 3 runs (133 atoms): 880 to 2,036 s each on 16 vCPUs (AMD EPYC, Intel Xeon)."]}